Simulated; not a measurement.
{"step": "Ru(EtCp)(dmpd)* → Ru(dmpd)* + (EtCp)*", "covered_by": "NH*, 10 in the cell, or 5.9 a nm²", "abbreviations": {"dmpd": "2,4-dimethylpentadienyl, C7H11", "EtCp": "ethylcyclopentadienyl, C7H9"}, "face": "Ru(10-15)", "about": "Part of a network of reactions for the thermal atomic layer deposition of Ru on itself. The slab was cut from the crystal at rev-vdW-DF2's lattice (a = 2.711, c = 4.276 Å), and is 7.2 Å thick, with its lowest 50% of atoms held. It has narrow (0001) terraces, between steps of both close-packed sorts. In rev-vdW-DF2's tests of this slab with Cl, CO and an adatom, a finer k-mesh than the energies' moved an energy of adsorption by up to 0.01 eV (0.6%), a wider cell (where the site was the same) by 0.01 eV (0.6%), and more held layers by 0.13 eV (7.0%), where the percentages are of those energies' mean size.", "method": "Plane-wave PAW DFT in our DFT code. rev-vdW-DF2 made the structures and vibrations, from starts that learned potentials proposed, and r²SCAN+rVV10, optB88-vdW and RPBE are single points on those structures. optB88-vdW is close kin to rev-vdW-DF2, so their agreement shows little. RPBE has no dispersion, so it binds large fragments too weakly, to the slab and to each other. A star marks what is adsorbed. Energies are electronic, with no zero-point energy unless they say so. PET-MAD ran with D3 dispersion. The slab is Ru100, with its lowest 50 atoms held, in a cell of 1.69 nm² by 25 Å, with a dipole correction. Its k-mesh is 2×2 shifted for structures and 2×2 shifted for energies, which are extrapolated from a Gaussian smearing of 0.2 eV. Each energy had a search for lower electronic states. rev-vdW-DF2's also tested for a magnet, and the other methods have spin only where it found one. In a bond or a structure the slab's atoms are marked (s) and the layer's (l), and z is from the slab's highest atom under the layer alone. Atoms count as bonded within 1.22 times the sum of their covalent radii plus 0.1 Å, and hollows of different stacking aren't told apart. Wavenumbers are with the slab held still, so by the reduced mass the stretch of a bond to one of its atoms is too low, by up to about half where that atom is much the lighter. The layer is held still too, so the stretch of a heavy atom's bond to one of its light atoms can be several times too low. The layer's copies are spectators, and whatever the equation names is added to them. Every structure has that same count, which stay whole on the slab but are arranged anew, and its energy is taken against the layer alone, as its own search arranged it, which needn't be the lowest way. What is added can squeeze the spectators into the rest of a small cell, which can cost more than on a wide face at this coverage. Only a metal atom that is added, bare or in a complex, may bond to spectators, and not if one of its ligands is their like. Any other bond to one counts as another species, and so as another step. Whether such a layer would form, or last at a process's temperature, isn't tested here. Each reactant and product is at its lowest found, in a cell of its own with the whole layer. But Ru(EtCp)(dmpd)* was sought by landing the free molecule, so a lower form may lie behind a barrier. A path may pass through such a form, and the values still count from the given one.", "the_layer_alone_in_rev-vdW-DF2": {"copies_by_their_bonds": {"N to 3 Ru": 8, "N to 4 Ru": 2}}, "search": "The learned potential PET-MAD began 32 scans, tried tops in 128 further arrangements of the spectators, and refined the lowest. Another search began from a low pose of Ru(EtCp)(dmpd)* that DFT had relaxed. DFT tried only the lowest few paths, and a lower one may exist. Moves between sites, of the spectators too, are taken to be faster than the step.", "known_errors": ["Against 15 barriers of small molecules on Ru, Rh, Ir and NiAl, derived from measurements (three are those of functionals that match molecular beams, one of them RPBE), the mean absolute error was 0.41 eV (46% of the mean size) in rev-vdW-DF2, 0.50 (55%) in r²SCAN+rVV10, 0.35 (39%) in optB88-vdW and 0.16 (18%) in RPBE. On average rev-vdW-DF2 put the 7 from the gas 0.56 eV (77%) too low, the 5 splittings on the surface 0.29 eV (31%) too low and the 3 recombinations 0.28 eV (22%) too high. In rev-vdW-DF2, 29 differences between them of over 0.2 eV (0.87 on average) were 58% off, and 86% had the right sign. So rev-vdW-DF2 missed our pass mark (0.2 eV and 25%, with differences under 50% off and 85% right in sign). RPBE met it. Trends between faces are barely tested. No measured case had a halogen, a precursor or a large ligand, or was on Mo or a silicide.", "In all 26 whole reactions that were checked against tabulated enthalpies (of metal halides, carbonyls and RuO₄), all four methods put the way from the gaseous precursor to the film too far uphill, by a mean 1.6 to 1.9 eV a molecule (47% to 57% of the mean size). Their spread doesn't show this error, and how it's shared among the steps is unknown.", "That check is of clean faces. Among spectators only two values were checked, water's binding among O on Ru and CO's barrier to burning among O on Rh (with 0.44 of a layer, against the measured 0.5), and the mean absolute error was 0.18 eV (20% of the mean size) in rev-vdW-DF2, 0.33 (37%) in r²SCAN+rVV10, 0.18 (21%) in optB88-vdW and 0.27 (30%) in RPBE. These are too few for a pass.", "A lower arrangement may exist. A fragment that is no step's reactant has seldom had such a start.", "Of 161 random states and tops on covered faces, a search twice as long from another seed found one lower by over 0.1 eV for 29 (18%), by 1.12 eV at most, and only a higher one for 25. It found one for 1 of the 2 that had none.", "In 14 random cases with no spin in the narrower cells, VASP's r²SCAN+rVV10 gave the saddles' heights over their two ends within 0.008 eV of this program's on average (1.0% of their mean size), and 0.04 eV at worst."], "outcome": "The top is a saddle that was converged on DFT's forces, with a negative curvature along its mode. DFT relaxations from its two sides gave the structures before and after it. Those could stop at 0.05 eV/Å, so either may be a shelf and no true minimum. The Ru–C distance is already 2.75 Å in the minimum before this saddle, which is past what counts as a bond. DFT also followed that first stretch, and its top lies 0.00 eV lower in rev-vdW-DF2.", "top_above_the_reactants_eV": {"covered": {"rev-vdW-DF2": 0.41, "r²SCAN+rVV10": 0.41, "optB88-vdW": 0.46, "RPBE": 1.12, "range": "0.71 eV, 118% of their mean size (0.05 eV without RPBE)"}}, "top_above_the_free_molecule_eV": {"covered": {"rev-vdW-DF2": -1.63, "r²SCAN+rVV10": -1.97, "optB88-vdW": -1.7, "RPBE": 1.76, "range": "3.73 eV, 211% of their mean size (0.34 eV without RPBE)", "signs": "differ, but only by RPBE's"}}, "entrance": {"about": "A rough estimate of what it costs to get through the layer. PET-MAD pressed the molecule through the layer onto the slab and lifted it off in several ways, and DFT relaxed only the highest point of the lowest one or two, with the height of its centre held and springs that keep its bonds from stretching far, which can raise it. A point whose layer then moved by over 0.8 Å is passed over, so the easiest way in may be lower. It lay 2.1 Å from the slab. That is no saddle, it includes any rearranging of the layer, and the factor has no entropy. In rev-vdW-DF2 it takes 3.2 eV/Å to hold it there, so it's on a steep slope, and the top lies elsewhere.", "above_the_free_molecule_eV": {"rev-vdW-DF2": 0.75, "r²SCAN+rVV10": 0.24, "optB88-vdW": 0.72, "RPBE": 3.64, "range": "3.40 eV, 254% of their mean size (0.51 eV without RPBE)", "signs": "agree"}, "°C": [200, 300, 400], "log10_Boltzmann_factor": {"rev-vdW-DF2": [-7.9, -6.6, -5.6], "r²SCAN+rVV10": [-2.5, -2.1, -1.8], "optB88-vdW": [-7.7, -6.4, -5.4], "RPBE": [-38.7, -32.0, -27.2], "range": [36.2, 29.9, 25.4], "range_without_RPBE": [5.4, 4.5, 3.8]}}, "rates": {"about": "By transition-state theory, at kT/h over the highest in free energy of the top and the two sides, with no tunnelling, diffusion or count of equivalent paths. Where two fragments meet, a constant is per site, and is to be multiplied by both coverages. The adsorbate's atoms vibrate harmonically on a rigid slab, with imaginary modes and those under 50 cm⁻¹ raised to that, which understates the entropy of what is loosely bound. They leave out the layer's own vibrations and the entropy of its arrangements. The products apart have no energy here, so no rise to them is counted.", "°C": [200, 300, 400], "forward": {"rev-vdW-DF2_zero_point_change_to_the_top_eV": -0.03, "rev-vdW-DF2_prefactor_over_the_top_at_300_°C_per_s": "6.4e+12", "log10_rate_constant_per_s": {"rev-vdW-DF2": [8.7, 9.5, 10.0], "r²SCAN+rVV10": [8.7, 9.5, 10.0], "optB88-vdW": [8.2, 9.1, 9.7], "RPBE": [1.2, 3.3, 4.7], "range": [7.5, 6.2, 5.3], "range_without_RPBE": [0.5, 0.4, 0.3]}}, "from_the_gas": {"about": "Of an ideal gas that is trapped at every collision, and then either leaves or takes this step, on 15 sites a nm². It assumes a free way to where the path begins, which may be a ready hole in the layer, so the real chance may be orders of magnitude lower, as by the entrance's factor.", "collisions_per_site_and_s_at_10_Pa": [4700.0, 4300.0, 4000.0], "log10_chance_per_collision_if_the_way_in_is_free": {"rev-vdW-DF2": [0.0, 0.0, 0.0], "r²SCAN+rVV10": [0.0, 0.0, 0.0], "optB88-vdW": [0.0, 0.0, 0.0], "RPBE": [-24.1, -20.8, -18.5], "range": [24.1, 20.8, 18.5], "range_without_RPBE": [0.0, 0.0, 0.0]}}}, "in_rev-vdW-DF2": {"apart": {"Ru(EtCp)(dmpd)*": "Ru to 4 Ru; C to 1 Ru (×5); H to 1 Ru"}, "along_the_path": {"before": {"eV_against_the_top_on_the_structures_mesh": -0.09, "parting_Ru1–C30_Å": 2.75, "bonded": "Ru to 5 Ru; C to 1 Ru (×7)"}, "top": {"eV_against_the_top_on_the_structures_mesh": 0.0, "parting_Ru1–C30_Å": 3.11, "bonded": "Ru to 5 Ru; C to 2 Ru; C to 1 Ru (×5)"}, "after": {"eV_against_the_top_on_the_structures_mesh": -0.46, "parting_Ru1–C30_Å": 3.69, "bonded": "Ru to 5 Ru; C to 2 Ru (×2); C to 1 Ru (×5)"}}, "at_the_top": {"bonds_to_the_slab_Å": {"Ru1–Ru(s)": [2.56, 2.56, 2.62, 2.72, 2.75], "C2–Ru(s)": [2.33, 2.35], "C5–Ru(s)": [2.19], "C27–Ru(s)": [2.24], "C28–Ru(s)": [2.34], "C32–Ru(s)": [2.35], "C34–Ru(s)": [2.18]}, "own_bonds_Å": {"C2–C5": 1.46, "C5–C6": 1.52, "Ru1–C10": 2.34, "C5–C10": 1.47, "Ru1–C12": 2.2, "C10–C12": 1.42, "Ru1–C13": 2.21, "C12–C13": 1.42, "C12–C16": 1.51, "C20–C24": 1.53, "C24–C27": 1.5, "C27–C28": 1.48, "C28–C30": 1.43, "C30–C32": 1.44, "C27–C34": 1.44, "C32–C34": 1.44}, "bader_charge_e": -0.66, "bader_charges_e": {"Ru1": 0.19, "C2": -0.22, "C5": -0.08, "C6": 0.04, "C10": -0.11, "C12": -0.08, "C13": -0.16, "C16": 0.03, "C20": 0.03, "C24": 0.07, "C27": -0.1, "C28": -0.11, "C30": -0.08, "C32": -0.11, "C34": -0.14}, "work_function_eV": {"the_layer_alone": 3.76, "with_it": 3.42}, "wavenumbers_cm-1": "15 42 71 73 81 100 106 120 122 133 142 171 180 196 199 203 217 237 252 270 303 319 330 351 367 371 415 429 470 531 546 571 596 611 662 696 719 728 761 772 780 794 843 846 850 853 874 897 940 961 985 986 991 993 1009 1018 1025 1030 1038 1058 1154 1181 1194 1224 1244 1278 1295 1301 1321 1335 1354 1355 1362 1364 1397 1406 1421 1423 1429 1432 1434 1443 1453 1458 1474 2896 2900 2921 2938 2943 2965 2969 2978 3001 3007 3011 3012 3029 3033 3039 3044 3059 3081 3085 3125", "to_the_nearest_spectators_Å": ["H14–H(l) 2.09", "H4–N(l) 2.46", "H26–H(l) 2.49"]}}, "notes": ["On the clean face, the Ru–C distance is already 2.60 Å in the minimum before the saddle, which is past what counts as a bond. ", "The two faces' tops are bound in unlike ways, so their difference includes a change of path.", "Where a top lies below the reactants or the products, the barrier is only the rise to the higher of those.", "In RPBE the reactant lies above the free molecule at this structure, so barriers and rates from that state mean little there."], "doubts": ["Some of these results are doubtful; see the notes after them."], "notes_on_the_results": {"doubts": ["On a rigid slab the saddle has no imaginary mode, so its lowest one is left out of the rates."]}, "run_times": ["a search for a fragment's layers with the learned potential PET-MAD (170 atoms): 4,888 s on 16 vCPUs (AMD EPYC).", "anneals by molecular dynamics, and relaxations with a learned potential, and not DFT (120 atoms): 128 s on one shared H100.", "relaxations with a learned potential, and not DFT (120 atoms): 1 s on one shared H100.", "rev-vdW-DF2 relaxation of a slab in our DFT code, 5 runs (120 atoms): 233 to 548 s each on 16 vCPUs (AMD EPYC, Intel Xeon).", "rev-vdW-DF2 single point on a slab in our DFT code, with a search for lower electronic states, 4 runs (120 to 155 atoms): 63 to 710 s each on 16 vCPUs (AMD EPYC).", "a search for a fragment's poses with the learned potential PET-MAD (135 atoms): 2,777 s on 16 vCPUs (AMD EPYC).", "a search for a step's saddles with the learned potential PET-MAD, 4 runs (135 to 155 atoms): 2,717 to 9,845 s each on 16 vCPUs (AMD EPYC, Intel Xeon).", "a search for a fragment's poses among spectators with the learned potential PET-MAD (155 atoms): 1,837 s on 16 vCPUs (AMD EPYC).", "rev-vdW-DF2 search for a saddle and its ends in our DFT code, with the learned potential PET-MAD choosing the steps, 4 runs (155 atoms): 1,737 to 4,818 s each on 16 vCPUs (Intel Xeon).", "r²SCAN+rVV10 single point on a slab in our DFT code, with a search for lower electronic states, 2 runs (120 to 155 atoms): 257 to 1,139 s each on 16 vCPUs (AMD EPYC, Intel Xeon).", "optB88-vdW single point on a slab in our DFT code, with a search for lower electronic states, 2 runs (120 to 155 atoms): 94 to 106 s each on 16 vCPUs (AMD EPYC).", "RPBE single point on a slab in our DFT code, with a search for lower electronic states, 2 runs (120 to 155 atoms): 59 to 92 s each on 16 vCPUs (AMD EPYC, Intel Xeon).", "rev-vdW-DF2 force constants of an adsorbate by finite differences in our DFT code, 6 runs (155 atoms): 1,572 to 3,397 s each on 16 vCPUs (AMD EPYC, Intel Xeon)."]}